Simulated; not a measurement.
{"formula": "Cu2Te2O5Br2", "space_group": "P-4", "property": "effective masses", "method": {"name": "r²SCAN without spin–orbit coupling or phonons, as the bare bands' conductivity masses, averaged over each edge's carriers at 300 K", "program": "The DFT code and BoltzTraP2 26.3.1", "known_error": "We have no test on magnets or on bands as narrow as its electrons' and holes', whose masses depend strongly on the functional, and whose real carriers often hop as small polarons."}, "notes": ["A carrier's mass is the harmonic mean over directions.", "The distance to the next band is the least at one k-point, among the states within 0.1 eV of the edge.", "The masses are averaged over magnetic domains.", "Spin–orbit coupling on its heavy atoms can change the masses markedly.", "The moments are held in their order, which a real crystal may have lost at 300 K. Another order, even of nearly the same energy, can halve or double a heavy mass.", "The remaining notes are on the crystal's structure and ground state.", "r²SCAN can choose the wrong magnetic order, or give one to a crystal that really has none."], "caution": "Some of these results are doubtful; see the notes after them.", "structure": {"cell": {"a": 7.913, "c": 6.365}, "sites": [["Cu", "4h", 0.0329, 0.2205, 0.1522], ["Te", "4h", 0.1352, 0.3181, 0.6345], ["Br", "4h", 0.2613, 0.4145, 0.1806], ["O", "2g", 0, 0.5, 0.7517], ["O", "4h", 0.0334, 0.7456, 0.441], ["O", "4h", 0.065, 0.1688, 0.8557]], "relaxed_in": "r²SCAN", "starting_structure": "a measured one from the Crystallography Open Database"}, "values": {"electron_mass_mₑ": 14, "electron_masses_by_direction_mₑ": {"in the ab plane": 14, "along c": 13}, "electron_density_of_states_mass_mₑ": 11, "effective_density_of_conduction_states_at_300_K_per_cm3": 9.1e+20, "distance_to_the_next_conduction_band_of_its_spin_eV": 0.0, "hole_mass_mₑ": 3.4, "hole_masses_by_direction_mₑ": {"in the ab plane": 4.8, "along c": 2.2}, "hole_density_of_states_mass_mₑ": 3.2, "effective_density_of_valence_states_at_300_K_per_cm3": 1.5e+20, "distance_to_the_next_valence_band_of_its_spin_eV": 0.02}, "ground_state": {"method": "r²SCAN", "program": "dft", "energy_above_hull_meV_per_atom": 0, "magnetic_order": "antiferromagnetic"}, "notes_on_the_results": {"notes": ["The gap of these bands, 1.26 eV, is well under HSE06's, 2.81, but HSE06 can overstate the gaps of such compounds, so either may be the nearer.", "The magnetic cell is twice as large as the crystal's primitive cell. That folds the bands, so the next band can be the same one, brought from another wavevector.", "The remaining notes are on the crystal's structure and ground state.", "Without a U, the gap in r²SCAN of a compound with moments on an open d shell can be several times too narrow."]}, "run_times": {"this_property": ["r²SCAN single point with band energies, 7 runs (44 atoms, 64 k-points, spin-polarised): from 3.1 min (bands at 28 k-points) to 7.8 min (bands at 160 k-points) on 16 vCPUs (AMD EPYC), summing to 48 min.", "BoltzTraP2, band interpolation and Boltzmann transport (44 atoms, 28 bands, 350 irreducible k-points): 9 s on 4 vCPUs (AMD EPYC).", "Together these used 13 vCPU-hours."]}}